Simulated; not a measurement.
{"formula": "BaBAsO5", "space_group": "P3_121", "property": "surface energy and band edges", "of": {"face": "(1 0 -1 0)", "termination": "O, with O at 0.96 Å and BaAs at 1.22 Å beneath it as cut"}, "method": {"name": "r²SCAN on a slab, with HSE06 for the band edges that are marked so", "program": "dft", "known_error": "In our tests on ten faces, ionisation energies were on average 0.4 eV off in HSE06 and 0.8 in r²SCAN, and up to 1.1 and 1.7 too low (MgO), and seven faces' affinities 0.3 and 0.4 eV off on average, and up to 0.9 and 1.2; the surface energy is untested."}, "notes": ["The band edges are the crystal's own, and leave out the face's states in the gap.", "The cut isn't flat, but goes round some atoms.", "The cut breaks 15.3 Ba–O (2.65 to 2.98 Å) bonds per nm², for the two new faces together.", "The slab is bare and stoichiometric. A learned potential (PET-OMat) chose its cut and starting positions, from which r²SCAN relaxed it, with its middle held. A reconstruction may have been missed.", "The remaining notes are on the crystal's structure and ground state.", "The gap in r²SCAN is typically 20 to 30% too narrow, by our tests."], "structure": {"cell": {"a": 7.32, "c": 7.122}, "sites": [["Ba", "3a", 0.3905, 0, "1/3"], ["B", "3a", 0.9037, 0, "1/3"], ["As", "3b", 0.3951, 0, "5/6"], ["O", "3b", 0.9715, 0, "5/6"], ["O", "6c", 0.1438, 0.3225, 0.023], ["O", "6c", 0.1508, 0.5845, 0.3151]], "relaxed_in": "r²SCAN", "starting_structure": "a measured one from the Crystallography Open Database", "slab": {"atoms": 72, "thickness_A": 19.0, "surface_cell": {"a": 7.12, "b": 7.32, "gamma": 90.0}}}, "values": {"surface_energy_J_per_m2": 0.53, "ionisation_energy_eV": 7.29, "electron_affinity_eV": 2.71, "ionisation_energy_hse06_eV": 8.15, "electron_affinity_hse06_eV": 2.33, "gap_at_face_eV": 4.32, "filled_surface_states_above_valence_top_eV": 0.26, "tensile_surface_stress_averaged_over_directions_N_per_m": 0.9, "outer_atoms_move_out_from_slab_middle_A": {"O": -0.12}}, "ground_state": {"method": "r²SCAN", "program": "dft", "energy_above_hull_meV_per_atom": 0, "magnetic_order": "none"}, "notes_on_the_results": {"notes": ["The remaining notes are on the crystal's structure and ground state.", "The crystal's relaxation began in space group P3_1 with 24 atoms in the primitive cell, and ended within 0.03 Å of the higher symmetry of space group P3_121."]}, "run_times": {"this_property": ["The learned potential PET-OMat, first guess at the structure, which DFT may not use (24 atoms): 9 s on 4 vCPUs (AMD EPYC).", "The learned potential PET-OMat, screening and relaxations of candidate slabs, 3 runs (at most 128 atoms): from 2.2 min (1 face) to 9.8 min (12 faces) on 16 vCPUs, summing to 16 min.", "r²SCAN relaxation in a fixed cell, 5 runs (cell with vacuum): from 44 s (48 atoms, 9 k-points, 7 steps) to 3.0 min (192 atoms, 3 k-points, 6 steps) on 16 vCPUs (AMD EPYC), summing to 9.1 min.", "r²SCAN relaxation in a fixed cell (72 atoms, 9 k-points, cell with vacuum, 6 steps): 6 s on one H100 GPU.", "r²SCAN single point, 12 runs (cell with vacuum): from 16 s (48 atoms, 9 k-points) to 12 min (192 atoms, 24 k-points) on 16 vCPUs, summing to 41 min.", "r²SCAN single point, 5 runs: from 18 s (24 atoms, 36 k-points) to 7.7 min (24 atoms, 720 k-points) on 4 vCPUs, summing to 9.8 min.", "r²SCAN single point, 3 runs: from 4 s (72 atoms, 9 k-points, cell with vacuum) to 7 s (24 atoms, 672 k-points) on one H100 GPU, summing to 17 s.", "r²SCAN single point with band energies, 3 runs (cell with vacuum): from 1.8 min (72 atoms, 9 k-points, bands at 20 k-points) to 9.4 min (192 atoms, 6 k-points, bands at 11 k-points) on 16 vCPUs (AMD EPYC), summing to 15 min.", "r²SCAN single point with band energies, 2 runs (24 atoms, bands at 1 k-point): 9 s (3×3×3 k-mesh) and 10 s (18 k-points) on 4 vCPUs.", "HSE06 single point with band energies (24 atoms, 18 k-points, bands at 2 k-points): 34 s on 16 vCPUs (AMD EPYC).", "HSE06 single point, 2 runs (cell with vacuum): 8.9 min (48 atoms, 4 k-points) and 14 min (72 atoms, 2 k-points) on 16 vCPUs (AMD EPYC).", "HSE06 single point (120 atoms, 2 k-points, cell with vacuum): 24 min on 32 vCPUs (AMD EPYC).", "Together these used 42 vCPU-hours and 23 s of an H100.", "These runs were for 5 cuts of its faces together."]}}